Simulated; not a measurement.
{"formula": "Cr2TiTe6", "space_group": "C2/m", "property": "relaxed structure and formation energy", "method": {"name": "r²SCAN+rVV10", "program": "dft", "known_error": "On layered crystals in our tests, it missed measured formation enthalpies by 0.08 eV per atom and volumes by 1.9% on average. Its competing phases and elements may have used any of our builds. Put on one zero, their energies agreed within 0.13 meV per atom in nine of ten, but about one magnetic run in fifty ended in another state."}, "notes": ["A learned potential took the relaxation's first steps, and DFT finished it. No distortion of lower symmetry was looked for, except any that an order of spins or orbitals brings, so the crystal may be unstable against one.", "The values with spin–orbit coupling rest on a further run, with no atom moved and the spins started along c. All the others leave it out.", "The hull is built from a list of measured and predicted phases of these elements, in the same method. Most of those were relaxed by a learned potential and then loosely by DFT, which in a few left the potential's cell as it was.", "In our tests the cohesive energies of 22 transition metals missed by 0.4 eV per atom on average, and a compound carries its elements' errors in proportion.", "The states at the Fermi level are averaged over about 0.1 eV.", "A label such as Te1 counts that element's sites, in the structure's order.", "The formation energy is relative to antiferromagnetic bcc Cr, ω-Ti (lower in r²SCAN+rVV10 than its usual form) and trigonal Te.", "Our list of phases has no other structure of this formula, so none was compared.", "r²SCAN+rVV10 can give a metal moments that are too large, or that the real one lacks, and can choose the wrong order."], "values": {"formation_energy_eV_per_atom": -0.51, "energy_above_hull_meV_per_atom": 22, "cohesive_energy_eV_per_atom": 3.56, "band_gap_eV": 0.0, "states_at_fermi_level_per_eV_per_atom": 0.34, "unenhanced_sommerfeld_coefficient_mJ_per_K2_per_mol_of_atoms": 0.8, "density_g_per_cm3": 6.24, "volume_Å3_per_atom": 27.14, "magnetic_order": "ferromagnetic", "kind_of_order_is_decided_in_this_method": true, "net_moment_μB_per_formula_unit": 5.28, "formation_energy_with_spin_orbit_eV_per_atom": -0.513, "band_gap_with_spin_orbit_eV": 0.0, "states_at_fermi_level_with_spin_orbit_per_eV_per_atom": 0.34, "dimensions_of_bonding": 2, "is_polar": false, "nearest_neighbours_Å": {"Cr–Te": 2.7, "Ti–Te": 2.76}, "neighbours": {"Cr": "6 Te (3 at 2.70, 1 at 2.71 and 2 at 2.72 Å) [CrTe₆ octahedron, angles 87 to 97°]", "Ti": "6 Te at 2.76 Å [TiTe₆ octahedron, angles 86 to 94°]", "Te1": "2 Cr at 2.70 Å and 1 Ti at 2.76 Å", "Te2": "3 Cr (1 at 2.70 and 2 at 2.72 Å)", "Te3": "1 Cr at 2.71 Å and 2 Ti at 2.76 Å"}, "shortest_distances_of_other_pairs_Å": {"Cr–Ti": 3.68, "Cr–Cr": 3.77, "Ti–Ti": 3.77}, "lowest_mixture_of_other_formulas": [{"formula": "Cr5Te8", "space_group": "C2/m", "share_of_atoms": 0.578, "formation_energy_eV_per_atom": -0.442, "structure_is_from": "the Materials Project"}, {"formula": "TiTe2", "space_group": "P-3m1", "share_of_atoms": 0.333, "formation_energy_eV_per_atom": -0.83, "structure_is_from": "the Materials Project"}, {"formula": "Te", "share_of_atoms": 0.089}], "energy_above_that_mixture_meV_per_atom": 22}, "structure": {"cell": {"a": 13.484, "b": 3.772, "c": 10.883, "beta": 118.06}, "sites": [["Cr", "4i", 0.3402, 0, 0.6754], ["Ti", "2a", 0, 0, 0], ["Te", "4i", -0.0013, 0, 0.253], ["Te", "4i", 0.3242, 0, 0.4187], ["Te", "4i", 0.3319, 0, 0.9191]], "relaxed_in": "r²SCAN+rVV10", "before_relaxation": {"source": "a calculated one from the Alexandria database", "space_group": "C2/m", "cell": {"a": 14.017, "b": 3.767, "c": 10.895, "beta": 119.04}, "sites": [["Cr", "4i", 0.3436, 0, 0.6807], ["Ti", "2a", 0, 0, 0], ["Te", "4i", 0.002, 0, 0.2561], ["Te", "4i", 0.3162, 0, 0.4165], ["Te", "4i", 0.3352, 0, 0.9222]]}}, "notes_on_the_results": {"notes": ["Through its 6 Te, Cr shares edges with 4 Cr and 2 Ti. Through its 6 Te, Ti shares edges with 4 Cr and 2 Ti.", "The strongest bonds, judged by their lengths, form layers, and the shortest contact between those is Te–Te at 3.90 Å.", "The relaxed crystal is itself among the listed phases, one from Alexandria."]}, "run_times": {"relaxation_and_ground_state": ["The learned potential PET-OMat, first guess at the structure, which DFT may not use (9 atoms): 11 s on 4 vCPUs (AMD EPYC).", "r²SCAN+rVV10 single point, 2 runs (9 atoms): 17 s (144 k-points, light settings) and 18 s (36 k-points, spin-polarised) on 4 vCPUs.", "r²SCAN+rVV10 single point, 15 runs (spin-polarised, light settings): from 7 s (9 atoms, 160 k-points) to 60 s (36 atoms, 48 k-points) on 16 vCPUs (AMD EPYC), summing to 5.0 min.", "r²SCAN+rVV10 relaxation, 5 runs (spin-polarised): from 27 s (9 atoms, 160 k-points, 7 steps) to 42 s (18 atoms, 225 k-points, 5 steps) on 16 vCPUs (AMD EPYC), summing to 2.9 min.", "r²SCAN+rVV10 single point with band energies (9 atoms, 450 k-points, bands at 278 k-points, spin-polarised): 45 s on 16 vCPUs (AMD EPYC).", "r²SCAN+rVV10 single point with density of states (9 atoms, 108 k-points, 864-point k-mesh for the density of states, spin-polarised): 31 s on 16 vCPUs (AMD EPYC).", "r²SCAN+rVV10+SOC single point with density of states (9 atoms, 108 k-points, 864-point k-mesh for the density of states): 82 s on 16 vCPUs (AMD EPYC).", "Together these used 2.9 vCPU-hours."]}}